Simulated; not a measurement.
{"formula": "K3BrF6", "space_group": "P2_1/c", "property": "band gap", "method": {"name": "HSE06, without phonons or spin–orbit coupling, but for the values that name the coupling", "program": "dft"}, "notes": ["Coordinates of k are in the reciprocal axes of the conventional cell."], "values": {"band_gap_eV": 5.03, "gap_type": "direct", "valence_top_at": "zone-boundary point k = (0.5, 0, −1)", "conduction_bottom_at": "zone-boundary point k = (0.5, 0, −1)", "least_direct_gap_eV": 5.03, "band_gap_with_spin_orbit_eV": 4.97}, "structure": {"cell": {"a": 4.293, "b": 6.91, "c": 13.807, "beta": 110.6}, "sites": [["K", "2a", 0, 0, 0], ["K", "4e", 0.2763, 0.1562, 0.7392], ["Br", "2d", 0.5, 0, 0.5], ["F", "4e", 0.1444, 0.5087, 0.6934], ["F", "4e", 0.2863, 0.6254, 0.0833], ["F", "4e", 0.4931, 0.7585, 0.4311]], "relaxed_in": "r²SCAN", "starting_structure": "a calculated one from the Alexandria database"}, "ground_state": {"method": "r²SCAN", "program": "dft", "energy_above_hull_meV_per_atom": 46, "band_gap_eV": 3.57, "magnetic_order": "none"}, "notes_on_the_results": {"notes": ["The gap with spin–orbit coupling is HSE06's, less the 0.06 eV that the coupling takes from the gap in r²SCAN on this structure."], "on_the_method": {"known_error": "In our tests on ten ionic halides to which it gave 4 to 6 eV, HSE06 was 1.1 to 2.6 eV narrower than the measured band gap."}}, "run_times": {"this_property": ["HSE06 single point with band energies (20 atoms, 20 k-points, bands at 7 k-points): 37 s on 16 vCPUs (Intel Xeon).", "r²SCAN+SOC single point with band energies (20 atoms, 24 k-points, with a search for the band edges over many further k-points): 24 s on 16 vCPUs (Intel Xeon).", "Together these used 16 vCPU-minutes.", "Of these, the runs added for a study of the band edges with spin–orbit coupling (methods run: r²SCAN+SOC) used 6.4 vCPU-minutes.", "A calculation may also rest on runs that weren't added for it."]}}